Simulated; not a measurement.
{"formula": "Cs3TmY2Te6", "space_group": "C2/m", "property": "effective masses", "method": {"name": "r²SCAN+rVV10 without spin–orbit coupling or phonons, as the bare bands' conductivity masses, averaged over each edge's carriers at 300 K", "program": "Our DFT code and BoltzTraP2 26.3.1", "known_error": "We have no test with 4f electrons in the core, and in our tests against HSE06 with spin–orbit coupling, r²SCAN's mean masses were 8% off for the electrons of 12 semiconductors and 13% off for the holes of nine, which were mostly too light."}, "notes": ["A carrier's mass is the harmonic mean over directions.", "The distance to the next band is the least at one k-point, among the states within 0.1 eV of the edge.", "Spin–orbit coupling on its heavy atoms can change the masses markedly.", "Real 4f levels, which are left out, can lie within the gap, and then take the place of a band edge.", "Spin–orbit coupling splits a degenerate valence top, and can make the holes' density-of-states mass lighter.", "Coordinates of k are in the reciprocal axes of the conventional cell.", "The remaining notes are on the crystal's structure and ground state.", "Tm is calculated as trivalent, with its 4f electrons held in the core, so their moment and levels are left out. Its PAW file is pslibrary's, regenerated with an added f projector that was set by agreement with VASP.", "Tm's empty 4f level may really lie below the conduction band, and narrow the gap.", "The gap in r²SCAN+rVV10 is typically 20 to 30% too narrow, by our tests.", "With spin–orbit coupling a gap in r²SCAN+rVV10 is usually too narrow, so it needn't be nearer the real one than the gap without.", "The ground state's values with spin–orbit coupling are our DFT code's without it, plus the changes that VASP finds in r²SCAN, since our DFT code can't add it with our PAW files that hold 4f electrons in the core."], "caution": "The crystal's structure or ground state is in some doubt; see the notes after the results.", "structure": {"cell": {"a": 7.766, "b": 13.451, "c": 9.221, "beta": 106.3}, "sites": [["Cs", "2a", 0, 0, 0], ["Cs", "4g", 0, 0.3319, 0], ["Tm", "2d", 0, 0.5, 0.5], ["Y", "4h", 0, 0.1665, 0.5], ["Te", "4i", 0.2341, 0, 0.6911], ["Te", "8j", 0.2283, 0.3351, 0.6904]], "relaxed_in": "r²SCAN+rVV10", "starting_structure": "a calculated one from the Alexandria database"}, "values": {"electron_mass_mₑ": 0.46, "electron_masses_by_direction_mₑ": {"along b": 0.41, "along a": 0.42, "normal to the ab plane": 0.6}, "electron_density_of_states_mass_mₑ": 1.2, "effective_density_of_conduction_states_at_300_K_per_cm3": 3.3e+19, "conduction_bottom_at": "zone-boundary point k = (0, 1, 0)", "distance_to_the_next_conduction_band_eV": 0.28, "hole_mass_mₑ": 0.54, "hole_masses_by_direction_mₑ": {"along b": 0.38, "along a": 0.38, "normal to the ab plane": 2.8}, "hole_density_of_states_mass_mₑ": 1.1, "effective_density_of_valence_states_at_300_K_per_cm3": 2.9e+19, "valence_top_at": "Γ", "distance_to_the_next_valence_band_eV": 0.0}, "ground_state": {"method": "r²SCAN+rVV10", "program": "our DFT code", "energy_above_hull_meV_per_atom": 2, "magnetic_order_without_4f_moments": "none"}, "notes_on_the_results": {"notes": ["Two bands meet at the valence top, to within 5 meV.", "The remaining notes are on the crystal's structure and ground state.", "The ground state's band edges weren't searched for again with spin–orbit coupling, so its gap with that may be too wide."]}, "run_times": {"this_property": ["Our DFT code, r²SCAN+rVV10 single point with band energies, 6 runs (12 atoms, 3×3×3 k-mesh): from 12 s (bands at 38 k-points) to 32 s (bands at 266 k-points) on 16 vCPUs (Intel Xeon), summing to 2.6 min.", "BoltzTraP2, band interpolation and Boltzmann transport (12 atoms, 6 bands, 782 irreducible k-points): 21 s on 4 vCPUs (AMD EPYC).", "Together these used 43 vCPU-minutes."]}}